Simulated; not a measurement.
{"formula": "Ba2YF8", "space_group": "C2/m", "property": "Bader charges", "method": {"name": "r²SCAN, with Bader's analysis of the density", "program": "our DFT code", "known_error": "In our tests on over 100 crystals, our DFT code's and VASP's mean charges of an element differed by 0.01 e in the median, and by about 0.3 e at most, in perchlorates, where our DFT code's match a calculation with all the electrons."}, "notes": ["Sites are numbered by element in the order of the structure's list, and are given only where an element's atoms differ by 0.05 e or more.", "A Bader charge is not an oxidation state: in a salt it's usually smaller, and in an alloy it also counts how the atoms share the space.", "Our own script averages the atoms' charges, and gives any maximum of the density on a bond between two like atoms of a non-metal or metalloid to those atoms.", "Electrons between the atoms, as in an electride, count as an atom's unless the density has a maximum there.", "The remaining notes are on the crystal's structure and ground state.", "r²SCAN can give a metal moments that are too large, or that the real one lacks, and can choose the wrong order."], "caution": "The crystal's structure or ground state is in some doubt; see the notes after the results.", "values": {"mean_charges_e": {"Ba": 1.74, "Y": 2.43, "F": -0.74}, "charges_of_unlike_sites_e": {"F1": -0.74, "F2": -0.81, "F3": -0.6, "F4": -0.8}, "mean_basin_volumes_Å3": {"Ba": 22.0, "Y": 12.3, "F": 13.8}}, "structure": {"cell": {"a": 14.59, "b": 4.278, "c": 5.847, "beta": 113.98}, "sites": [["Ba", "4i", 0.3325, 0, 0.3206], ["Y", "2a", 0, 0, 0], ["F", "4i", 0.1089, 0, 0.3928], ["F", "4i", 0.1387, 0, 0.9333], ["F", "4i", 0.287, 0, 0.7319], ["F", "4i", 0.4942, 0, 0.2053]], "relaxed_in": "r²SCAN", "starting_structure": "a calculated one from the Alexandria database"}, "ground_state": {"method": "r²SCAN", "program": "our DFT code", "energy_above_hull_meV_per_atom": 94, "magnetic_order": "ferromagnetic", "kind_of_order_is_decided_in_this_method": false}, "notes_on_the_results": {"notes": ["The remaining notes are on the crystal's structure and ground state.", "The magnetic order is undecided, since the lowest states are too close to rank with confidence.", "The ground state's Fermi level lies about 0.2 eV below a gap of about 8.0 eV, with 1 hole between them for every 11 atoms. The crystal's carriers and moments are those of holes in its anions' p bands. A functional without exact exchange spreads such holes too far, and so can a hybrid on the same symmetric structure. A real crystal would probably trap them, on single anions or in bonds between two, and not be a magnetic metal."]}, "run_times": {"this_property": ["Our DFT code, r²SCAN single point with Bader charges (11 atoms, 576 k-points, spin-polarised): 39 s on 16 vCPUs (AMD EPYC)."]}}